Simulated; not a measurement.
{"formula": "LaTiSbO6", "space_group": "Pna2_1", "property": "Mössbauer parameters", "of": {"nucleus": "121Sb"}, "method": {"name": "r²SCAN", "program": "dft", "known_error": "In our tests its isomer shifts missed 16 measured ones by 0.5 mm/s on average, and its quadrupole couplings missed 83 measured ones of various elements, three of them Sb's, by 10% in the median."}, "notes": ["The parameters are for atoms at rest. Velocities are for the γ ray of 37.13 keV. The coupling is eQVzz, for the ground level's tabulated quadrupole moment Q of −543 mb (Stone, IAEA, INDC(NDS)-0833, 2021).", "The isomer shift is against InSb, from the density at the nucleus by a straight line that is fitted to the measured shifts of 16 sites. In our tests that line put InSb itself at +0.47 mm/s, and not at zero. How well it ranks similar crystals hasn't been tested.", "Spin–orbit coupling is left out, which can move the gradients at and beside Sb. In our tests it moved some heavy elements' by next to nothing, and Bi's in Bi₂Se₃ by over half.", "Where the asymmetry is near 1, the signs and Vzz's axis say little.", "The remaining notes are on the crystal's structure and ground state.", "In a wide-gap oxide of Ti, V, Nb, Ta, Mo or W, the gap in r²SCAN is typically 0 to 15% below the measured edge of absorption, by our tests."], "values": {"sites": {"Sb": {"isomer_shift_mm_per_s": 8.36, "quadrupole_coupling_mm_per_s": 1.1, "Vzz_1e21_V_per_m2": -2.5, "asymmetry": 0.88, "Vzz_axis": "towards a neighbouring O"}}}, "structure": {"cell": {"a": 10.937, "b": 5.492, "c": 7.552}, "sites": [["La", "4a", 0.0407, 0.0414, 0], ["Ti", "4a", 0.1458, 0.545, 0.2525], ["Sb", "4a", 0.1419, 0.5415, 0.7452], ["O", "4a", 0.0201, 0.2811, 0.2829], ["O", "4a", 0.0282, 0.2649, 0.7136], ["O", "4a", 0.1267, 0.6473, 0.4971], ["O", "4a", 0.1441, 0.4566, 0.0011], ["O", "4a", 0.2052, 0.8704, 0.1978], ["O", "4a", 0.2168, 0.8627, 0.8033]], "relaxed_in": "r²SCAN", "starting_structure": "a guess, made by putting other elements into another crystal's structure, and relaxing or resizing it with learned potentials"}, "ground_state": {"method": "r²SCAN", "program": "dft", "energy_above_hull_meV_per_atom": 0, "magnetic_order": "none"}, "notes_on_the_results": {"notes": ["By Löwdin's projections, Sb's valence shell holds 0.97 s and 1.76 p electrons, of which the p orbital along the axis of Vzz holds 0.59 electrons, and the two across it 0.59 each on average. These counts move charge from anions to cations, so they compare only between sites with like neighbours, and to about 0.03 electron. In our tests an imbalance of under 0.2 electron followed the gradient poorly. In a few test crystals an s electron was worth about −19 mm/s of shift, and a p electron +1."]}, "run_times": {"this_property": ["r²SCAN single point with electric field gradients (36 atoms, 96 k-points): 49 s on 16 vCPUs (Intel Xeon).", "r²SCAN single point (36 atoms, 96 k-points): 56 s on 16 vCPUs (Intel Xeon).", "Together these used 28 vCPU-minutes."]}}